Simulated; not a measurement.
{"formula": "Na3Ag3ZnCl8", "space_group": "R-3m", "property": "spin–orbit splittings at the band edges", "method": {"name": "r²SCAN with spin–orbit coupling", "program": "dft", "known_error": "In our tests on 11 semiconductors with no atom heavier than tellurium, r²SCAN's split-off energies were typically 5% under the measured ones (in Carrier and Wei, arXiv:cond-mat/0403409), while its gaps are usually too narrow, and its spin splittings have had only one test against measurement (Sakano et al., arXiv:1205.3005)."}, "notes": ["The bands, and so the gap, were made self-consistent with spin–orbit coupling, with no atom moved.", "The crystal has an inversion, which with time reversal keeps every level twofold, so no band's spins are split.", "The remaining notes are on the crystal's structure and ground state.", "r²SCAN puts Cu's and Ag's filled d levels too high, so such a compound's gap is typically 1 to 2 eV too narrow, and can close."], "structure": {"cell": {"a": 7.834, "c": 19.205}, "sites": [["Na", "9d", 0.5, 0, 0.5], ["Ag", "9e", 0.5, 0, 0], ["Zn", "3a", 0, 0, 0], ["Cl", "6c", 0, 0, 0.2502], ["Cl", "18h", 0.1504, 0.8496, 0.0745]], "relaxed_in": "r²SCAN", "starting_structure": "a calculated one from the Alexandria database"}, "values": {"r²SCAN_gap_without_the_coupling_eV": 3.27, "r²SCAN_gap_with_the_coupling_eV": 3.22, "valence_top_at": "Γ", "conduction_bottom_at": "Γ", "valence_spin_splitting_meV": 0, "valence_spin_splitting_coefficient_α_eV_Å": 0, "conduction_spin_splitting_meV": 0, "conduction_spin_splitting_coefficient_α_eV_Å": 0}, "ground_state": {"method": "r²SCAN", "program": "dft", "energy_above_hull_meV_per_atom": 25, "magnetic_order": "none"}, "notes_on_the_results": {"notes": ["Without the coupling, neither edge is a threefold level that lies clear of the other bands, so no split-off energy is given.", "The remaining notes are on the crystal's structure and ground state.", "The crystal's relaxation began in space group C2/m with 15 atoms in the primitive cell, and ended within 0.03 Å of the higher symmetry of space group R-3m."]}, "run_times": {"this_property": ["r²SCAN+SOC single point with band energies (15 atoms, 3×3×3 k-mesh, with a search for the band edges over many further k-points): 15 s on 16 vCPUs (Intel Xeon)."]}}